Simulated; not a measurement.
{"formula": "GdScGe", "space_group": "I4/mmm", "property": "plasma frequency and Fermi velocity", "method": {"name": "r²SCAN", "program": "The DFT code and BoltzTraP2 26.3.1", "known_error": "In our tests on 28 metals, its plasma frequencies missed the measured ones by 13% in the median and were mostly too high, most of all in the magnets Fe and FeSn, at 1.7 and 2.6 times the measured."}, "notes": ["BoltzTraP2 interpolated the bands from 161 irreducible k-points. The sums over the Fermi surface are at 300 K, without spin–orbit coupling. The plasma frequency is Drude's, unscreened. All electrons are taken to have one mean free path λ, which isn't calculated. Correlations that make electrons heavier are left out.", "These are the figures of the magnetic order that is given, and can change much with that order.", "The remaining notes are on the crystal's structure and ground state.", "A real form can lie above another if it is made at high pressure or temperature. DFT can also misrank two forms, as r²SCAN puts rutile above anatase, and hcp Co above bcc.", "r²SCAN can choose the wrong magnetic order in a metal."], "caution": "The crystal's structure or ground state is in some doubt; see the notes after the results.", "structure": {"cell": {"a": 4.25, "c": 15.673}, "sites": [["Gd", "4e", 0, 0, 0.1782], ["Sc", "4c", 0, 0.5, 0], ["Ge", "4e", 0, 0, 0.3753]], "relaxed_in": "r²SCAN", "starting_structure": "a calculated one from the Materials Project"}, "values": {"plasma_frequency_eV": 2.22, "rms_fermi_velocity_1e5_m_per_s": 3.15, "resistivity_times_mean_free_path_1e-16_ohm_m2": 34.2, "lowest_plasma_frequency_eV": 1.5, "highest_plasma_frequency_eV": 2.5, "resistivity_times_mean_free_path_along_best_axis_1e-16_ohm_m2": 27.1, "resistivity_times_mean_free_path_along_worst_axis_1e-16_ohm_m2": 71.7, "spin_polarisation_of_current_percent": 69}, "ground_state": {"method": "r²SCAN", "program": "dft", "energy_above_hull_meV_per_atom": 21, "magnetic_order": "ferromagnetic"}, "notes_on_the_results": {"notes": ["The plasma frequency is 2.50 eV in the ab plane and 1.50 along c, with a root mean square of 2.22.", "The resistivity times λ is 27.1 × 10⁻¹⁶ Ω m² in the ab plane and 71.7 along c, with a harmonic mean of 34.2.", "The mean plasma frequency is 2.04 eV for the majority spin and 0.88 eV for the minority spin, which add in squares. In these sums the two spins have 0.36 and 0.09 states per eV and atom, with root-mean-square velocities of 3.23 and 2.78 × 10⁵ m/s. With one relaxation time, the current's spin polarisation is 69%, in favour of the majority spin.", "The remaining notes are on the crystal's structure and ground state.", "The crystal lies 21 meV per atom above another structure of this formula, one from our own calculations in space group Pnma."]}, "run_times": {"this_property": ["r²SCAN single point with band energies, 3 runs (6 atoms, 800 k-points, spin-polarised): from 8 s (bands at 60 k-points) to 19 s (bands at 320 k-points) on 16 vCPUs (AMD EPYC), summing to 46 s.", "BoltzTraP2, band interpolation and Boltzmann transport, 2 runs (6 atoms): 3 s (11 bands, 60 irreducible k-points) and 3 s (10 bands, 161 irreducible k-points) on 4 vCPUs (AMD EPYC).", "Together these used 13 vCPU-minutes."]}}